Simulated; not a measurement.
{"formula": "EuOs4B4", "space_group": "P4_2/n", "property": "relaxed structure and formation energy", "method": {"name": "r²SCAN", "program": "dft", "known_error": "On alloys and other crystals with few anions or none in our tests, it missed measured formation enthalpies by 0.05 eV per atom and volumes by 1.5% on average. Its competing phases and elements may have used one too. Put on one zero, their energies agreed within 0.13 meV per atom in nine of ten, but about one magnetic run in fifty ended in another state."}, "notes": ["A learned potential took the relaxation's first steps, and DFT finished it. No distortion of lower symmetry was looked for, except any that an order of spins or orbitals brings, so the crystal may be unstable against one.", "The values with spin–orbit coupling rest on a further run, with no atom moved and the spins started along c. All the others leave it out.", "The hull is built from a list of measured and predicted phases of these elements, in the same method. Most of those were relaxed by a learned potential and then loosely by DFT, which in a few left the potential's cell as it was.", "In our tests the cohesive energies of 22 transition metals missed by 0.4 eV per atom on average, and a compound carries its elements' errors in proportion.", "The states at the Fermi level are averaged over about 0.1 eV.", "Our list of phases has no other structure of this formula, so none was compared.", "r²SCAN puts Eu's filled 4f levels too high, which narrows the gap of a compound of divalent Eu or closes it, and its volume can be 5% too small. It also binds trivalent Eu too weakly, by about 0.6 eV for each Eu atom beyond its usual error, in our test against measurement.", "r²SCAN can choose the wrong magnetic order in a metal."], "structure": {"origin_choice": 2, "cell": {"a": 7.567, "c": 3.997}, "sites": [["Eu", "2a", 0.25, 0.25, 0.25], ["Os", "8g", 0.1054, 0.6416, 0.1367], ["B", "8g", 0.0321, 0.9138, 0.1385]], "relaxed_in": "r²SCAN", "before_relaxation": {"source": "a calculated one from the Materials Project", "space_group": "P4_2/n", "origin_choice": 2, "cell": {"a": 7.587, "c": 4.036}, "sites": [["Eu", "2a", 0.25, 0.25, 0.25], ["Os", "8g", 0.1057, 0.6405, 0.1349], ["B", "8g", 0.0374, 0.9165, 0.1368]]}}, "values": {"formation_energy_eV_per_atom": -0.362, "energy_above_hull_meV_per_atom": 0, "cohesive_energy_eV_per_atom": 6.97, "band_gap_eV": 0.0, "states_at_fermi_level_per_eV_per_atom": 0.64, "unenhanced_sommerfeld_coefficient_mJ_per_K2_per_mol_of_atoms": 1.5, "density_g_per_cm3": 13.87, "volume_Å3_per_atom": 12.72, "magnetic_order": "ferromagnetic", "kind_of_order_is_decided_in_this_method": true, "net_moment_μB_per_formula_unit": 5.78, "formation_energy_with_spin_orbit_eV_per_atom": -0.355, "band_gap_with_spin_orbit_eV": 0.0, "states_at_fermi_level_with_spin_orbit_per_eV_per_atom": 0.63, "dimensions_of_bonding": 3, "is_polar": false, "nearest_neighbours_Å": {"B–B": 1.78, "Os–B": 2.13, "Eu–B": 2.92}, "neighbours": {"Eu": "12 B (4 at 2.92, 4 at 3.06 and 4 at 3.47 Å) and 8 Os (4 at 3.19 and 4 at 3.21 Å)", "Os": "4 B at 2.13 to 2.18 Å, 6 Os (1 at 2.73, 4 at 2.78 and 1 at 2.89 Å) and 2 Eu at 3.19 and 3.21 Å [1 more B at 2.77 Å]", "B": "1 B at 1.78 Å, 4 Os at 2.13 to 2.18 Å and 3 Eu (1 at 2.92, 1 at 3.06 and 1 at 3.47 Å)"}, "shortest_distances_of_other_pairs_Å": {"Eu–Eu": 4.0}, "lowest_mixture_of_other_formulas": [{"formula": "Eu2Os3B5", "space_group": "C2", "share_of_atoms": 0.556, "formation_energy_eV_per_atom": -0.469, "structure_is_from": "the Materials Project"}, {"formula": "OsB", "space_group": "P-6m2", "share_of_atoms": 0.333, "formation_energy_eV_per_atom": -0.264, "structure_is_from": "the Materials Project"}, {"formula": "Os", "share_of_atoms": 0.111}], "energy_above_that_mixture_meV_per_atom": -14}, "notes_on_the_results": {"notes": ["The formation energy is relative to distorted bcc Eu (antiferromagnetic in r²SCAN), hcp Os and α-rhombohedral B.", "The relaxed crystal is itself among the listed phases, one from the Materials Project, and the Materials Project or the COD lists a sample in its space group."]}, "run_times": {"relaxation_and_ground_state": ["r²SCAN single point (18 atoms, 54 k-points, spin-polarised): 19 s on 4 vCPUs (AMD EPYC).", "r²SCAN single point, 10 runs (spin-polarised): from 10 s (18 atoms, 192 k-points, light settings) to 68 s (36 atoms, 256 k-points) on 16 vCPUs (AMD EPYC), summing to 4.8 min.", "r²SCAN relaxation, 3 runs (spin-polarised): from 26 s (18 atoms, 160 k-points, 6 steps) to 48 s (36 atoms, 80 k-points, 5 steps) on 16 vCPUs (AMD EPYC), summing to 1.7 min.", "r²SCAN single point with band energies (18 atoms, 512 k-points, bands at 152 k-points, spin-polarised): 39 s on 16 vCPUs (AMD EPYC).", "r²SCAN single point with density of states (18 atoms, 108 k-points, 864-point k-mesh for the density of states, spin-polarised): 29 s on 16 vCPUs (AMD EPYC).", "r²SCAN+SOC single point with density of states (18 atoms, 108 k-points, 864-point k-mesh for the density of states): 4.5 min on 16 vCPUs (AMD EPYC).", "Together these used 3.3 vCPU-hours."]}}